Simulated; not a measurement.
{"material": "amorphous SiO₂/largely crystalline HfO₂ with an oxide layer of 50% Lu and 50% Sc", "family": "dipole layers between amorphous silica and largely crystalline hafnia", "design": {"dopant": "Sc", "codopant": "Lu", "share": 50}, "added_cations_1e14_per_cm2": {"Lu": 3.63, "Sc": 3.63}, "method": "Learned potentials made this structure. NEP89 quenched the two films, and PET-MAD relaxed them, and then, with every mass set to 25 u, melted the middle of the stack at 5000 K, held it at 3200 K for 4.5 ps, cooled it to 1400 K in 9 ps and then to 100 K, and relaxed it. r²SCAN at 500 eV (PAW, Γ point, dipole correction) then relaxed it for up to 12 steps, towards 0.12 eV/Å. Atoms tagged 0 stayed where the potentials put them, and those tagged 2 moved as one body. The undoped stacks' and crystalline oxides' values were calculated beforehand in the DFT code, with the same PAW files. A threshold shift is the vacuum step of a blank, which is the same stack with a layer of HfO₂, less this stack's.", "check_against_measurements": "This method missed its check: for six elements, differences between mean shifts were 0.32 V off, where 0.25 was allowed and predicting no change gives 0.44. That supports a large change's direction, and not its size. The other quantities are unchecked. No measured shift was compared for Lu. Measured with Sc alone, in other stacks: −0.05 V for a whole film of its oxide, with fixed charge taken out (Adachi et al., ECS Transactions 11(4), 157, 2007).", "limits": "There is no silicon channel, gate metal or fixed charge, and the layer was put at the interface by hand. The potentials have no explicit long-range electrostatics. PET-MAD's energies favour large dipoles more than r²SCAN's do, so it probably exaggerates differences between layers. The slab's free faces can set its gap. The melt's height is fixed by an assumed volume for each oxide, which the added thickness mostly repeats.", "note": "This is one small glass. Its step scatters from glass to glass by 0.6 to 1.2 V, depending on the layer, so only the mean of many is a prediction. A state's shares are as the DFT code divides it among the atoms, and another division would give other shares.", "zero_of_the_shifts": "The blank only adds HfO₂ to HfO₂, which should shift nothing, yet its vacuum step lies 0.26 ± 0.05 V from that of the stack with no layer, for an unknown cause. So the zero of these shifts is unsure by about that much, and those from the blank were mostly more negative than the measured ones. This layer's mean shift is negative from the blank and positive from the stack with no layer, so the calculation doesn't show which way it moves a threshold.", "threshold_shift_of_all_cells_V": {"mean": -0.151, "standard_error": 0.079, "cells": 128, "mean_from_the_stack_with_no_layer": 0.113}, "r2SCAN": {"vacuum_step_hafnia_less_silica_eV": -0.313, "slab_gap_eV": 3.842, "highest_filled_state_shares": {"O": 0.95, "Si": 0.0, "Hf": 0.04, "Sc": 0.0, "Lu": 0.0}, "lowest_empty_state_shares": {"O": 0.27, "Si": 0.04, "Hf": 0.01, "Sc": 0.62, "Lu": 0.05}, "threshold_shift_V": -1.102, "largest_force_left_eV_per_angstrom": 0.068, "dopants": {"Lu": {"effective_coordination_number": 4.84, "oxygen_bond_angstrom": 2.167, "share_of_its_oxygens_on_Si": 0.5, "share_of_its_oxygens_on_Hf": 0.44}, "Sc": {"effective_coordination_number": 5.07, "oxygen_bond_angstrom": 2.081, "share_of_its_oxygens_on_Si": 0.5, "share_of_its_oxygens_on_Hf": 0.5}}, "Si_O_Si_bridges": 39, "oxygens_on_one_Si": 18, "O_O_bonds": 0}, "structure_from_the_learned_potentials": {"cell_angstrom": [10.5, 10.5, 29.0], "elements": "O O O O O Si Si O Si Si Si O Si Si O O O Si O Si Si O O Si Si Si O O O O O Si O O O O O O O O Si O O O Si O O O O O O O O Si O O O Si Si O Si Si Si O Si O Si O O O O O Hf O O O Hf O Hf O O O O O O O Hf O O O Hf Hf O O O O Hf O O O O O O Hf Hf O Hf O Hf O O Hf O O Hf Hf O O Hf O Hf O Hf O Hf O Hf O O Hf O Hf O O Hf O O O O O O O Hf Hf O O Sc O O O Lu O Lu O O O O Sc Lu Sc O Lu Sc O", "tags": "10101100000011110010110100110001001100111010000101011100101101001011011021122222121211221221222121211111111222211122211221121112221212122121121111111111111111111111", "positions_angstrom": [[9.949, 9.954, 9.892], [6.463, 9.793, 5.332], [6.007, 8.977, 15.394], [7.145, 3.904, 5.713], [6.687, 7.659, 17.516], [9.362, 0.75, 9.11], [5.062, 9.721, 6.17], [4.737, 3.018, 6.256], [2.286, 0.317, 6.25], [1.471, 7.931, 7.519], [6.609, 5.971, 8.605], [3.157, 4.156, 7.986], [4.106, 4.899, 14.095], [8.489, 6.102, 10.851], [1.153, 8.031, 9.114], [3.368, 5.834, 12.977], [5.326, 6.929, 8.231], [5.747, 4.28, 6.448], [10.09, 5.882, 16.052], [3.699, 2.698, 7.446], [0.037, 8.464, 10.266], [4.923, 2.756, 11.355], [3.79, 0.089, 5.614], [5.914, 2.868, 12.693], [8.681, 3.822, 6.281], [6.807, 9.943, 8.599], [0.873, 8.285, 11.603], [0.57, 9.779, 16.197], [4.597, 8.189, 6.06], [6.177, 4.528, 7.999], [0.676, 4.201, 8.625], [4.071, 1.949, 10.23], [8.748, 3.639, 7.901], [8.982, 10.395, 5.393], [2.215, 5.238, 10.47], [7.004, 5.984, 10.168], [1.889, 9.407, 6.961], [8.011, 6.479, 7.885], [9.796, 2.169, 9.822], [7.732, 0.722, 9.054], [2.168, 4.142, 9.298], [4.516, 2.015, 8.665], [5.212, 9.363, 12.408], [9.978, 0.842, 7.609], [9.97, 1.032, 5.993], [5.452, 10.163, 7.709], [8.366, 7.775, 5.57], [2.577, 2.767, 10.226], [2.732, 6.909, 7.266], [3.915, 8.233, 10.441], [0.962, 0.732, 5.386], [9.608, 0.691, 14.571], [7.446, 3.037, 12.277], [9.798, 9.678, 15.173], [9.45, 2.54, 5.634], [2.49, 1.681, 7.123], [4.119, 7.6, 18.06], [7.912, 9.303, 5.911], [4.86, 9.436, 10.825], [4.085, 0.385, 10.603], [9.066, 6.73, 6.625], [7.257, 8.113, 16.003], [4.341, 6.862, 6.921], [4.889, 5.607, 6.016], [10.269, 2.176, 14.578], [9.337, 5.275, 5.943], [9.733, 3.662, 9.17], [5.68, 1.569, 13.645], [0.046, 7.358, 6.955], [9.277, 7.394, 10.284], [9.272, 4.645, 10.419], [7.828, 9.237, 7.545], [9.598, 9.426, 22.128], [1.305, 7.712, 17.965], [1.538, 5.932, 19.72], [0.211, 0.676, 21.848], [6.93, 7.676, 23.219], [5.778, 2.426, 23.658], [4.339, 2.424, 22.138], [2.97, 9.418, 23.601], [6.8, 9.359, 19.606], [0.526, 5.926, 23.664], [0.948, 2.221, 15.74], [5.779, 5.929, 23.658], [7.716, 6.741, 15.24], [3.67, 2.191, 16.668], [6.931, 4.177, 23.224], [2.969, 5.921, 23.612], [9.194, 0.639, 18.082], [0.212, 4.174, 21.852], [9.596, 2.426, 22.131], [2.68, 7.695, 19.516], [2.933, 0.674, 21.653], [5.459, 4.174, 21.842], [2.97, 2.416, 23.617], [2.964, 3.677, 14.216], [9.597, 5.926, 22.127], [1.589, 2.485, 19.794], [0.527, 2.423, 23.668], [9.068, 3.327, 14.781], [9.254, 2.512, 20.011], [3.542, 10.398, 17.764], [9.18, 4.248, 17.935], [2.354, 0.596, 16.28], [0.106, 6.05, 18.106], [4.108, 5.905, 19.991], [2.673, 0.61, 19.567], [5.46, 7.672, 21.833], [4.342, 5.922, 22.138], [2.936, 7.662, 21.652], [8.218, 2.43, 23.596], [7.972, 7.704, 19.526], [4.124, 2.276, 19.798], [1.369, 4.278, 17.775], [1.679, 7.671, 23.237], [1.677, 4.171, 23.244], [8.186, 4.176, 21.639], [0.273, 2.588, 13.064], [5.226, 5.944, 18.222], [8.186, 0.68, 21.639], [6.927, 0.677, 23.222], [6.516, 4.226, 17.563], [5.288, 2.515, 18.141], [8.218, 9.427, 23.589], [2.588, 4.22, 19.579], [9.334, 5.91, 19.936], [7.799, 0.688, 19.471], [2.934, 4.164, 21.66], [0.528, 9.424, 23.665], [4.343, 9.422, 22.13], [6.771, 2.55, 19.602], [1.679, 0.672, 23.24], [4.188, 5.351, 15.643], [0.214, 7.677, 21.843], [7.947, 4.207, 19.544], [5.779, 9.426, 23.651], [8.218, 5.93, 23.591], [6.761, 5.972, 19.551], [8.188, 7.674, 21.636], [9.3, 9.409, 20.009], [4.07, 9.435, 20.022], [5.457, 0.676, 21.836], [5.134, 10.241, 14.123], [0.06, 9.435, 18.327], [10.033, 8.545, 14.076], [1.5, 9.414, 19.818], [2.769, 3.915, 16.293], [6.192, 0.738, 17.949], [3.305, 10.341, 14.732], [1.257, 0.714, 18.08], [0.029, 2.449, 18.295], [9.32, 7.716, 18.075], [2.571, 7.117, 11.421], [8.432, 5.934, 12.452], [8.459, 9.23, 16.021], [5.481, 4.229, 13.521], [3.973, 4.312, 18.058], [9.737, 6.656, 14.141], [1.842, 4.045, 12.481], [5.242, 9.372, 18.27], [0.323, 5.275, 13.075], [8.202, 4.776, 16.12], [9.131, 3.912, 12.653], [6.275, 9.329, 9.987]]}, "structure_after_r2SCAN": {"cell_angstrom": [10.5, 10.5, 29.0], "elements": "O O O O O Si Si O Si Si Si O Si Si O O O Si O Si Si O O Si Si Si O O O O O Si O O O O O O O O Si O O O Si O O O O O O O O Si O O O Si Si O Si Si Si O Si O Si O O O O O Hf O O O Hf O Hf O O O O O O O Hf O O O Hf Hf O O O O Hf O O O O O O Hf Hf O Hf O Hf O O Hf O O Hf Hf O O Hf O Hf O Hf O Hf O Hf O O Hf O Hf O O Hf O O O O O O O Hf Hf O O Sc O O O Lu O Lu O O O O Sc Lu Sc O Lu Sc O", "tags": "10101100000011110010110100110001001100111010000101011100101101001011011021122222121211221221222121211111111222211122211221121112221212122121121111111111111111111111", "positions_angstrom": [[9.973, 9.987, 9.891], [6.463, 9.793, 5.332], [5.858, 9.011, 15.218], [7.145, 3.904, 5.713], [6.607, 7.669, 17.229], [9.363, 0.768, 9.114], [5.062, 9.721, 6.17], [4.737, 3.018, 6.256], [2.286, 0.317, 6.25], [1.471, 7.931, 7.519], [6.609, 5.971, 8.605], [3.157, 4.156, 7.986], [4.223, 4.971, 13.966], [8.482, 6.151, 10.799], [1.136, 8.034, 9.102], [3.54, 5.9, 12.827], [5.326, 6.929, 8.231], [5.747, 4.28, 6.448], [9.991, 5.915, 15.746], [3.699, 2.698, 7.446], [0.051, 8.497, 10.265], [4.872, 2.905, 11.297], [3.79, 0.089, 5.614], [5.962, 2.91, 12.565], [8.681, 3.822, 6.281], [6.807, 9.943, 8.599], [0.91, 8.32, 11.581], [0.456, 9.794, 15.857], [4.597, 8.189, 6.06], [6.177, 4.528, 7.999], [0.676, 4.201, 8.625], [4.062, 2.002, 10.224], [8.748, 3.639, 7.901], [8.982, 10.395, 5.393], [2.268, 5.285, 10.393], [6.984, 6.028, 10.164], [1.889, 9.407, 6.961], [8.011, 6.479, 7.885], [9.788, 2.196, 9.821], [7.734, 0.724, 9.048], [2.168, 4.157, 9.272], [4.516, 2.015, 8.665], [5.095, 9.213, 12.31], [9.978, 0.842, 7.609], [9.97, 1.032, 5.993], [5.452, 10.163, 7.709], [8.366, 7.775, 5.57], [2.545, 2.777, 10.189], [2.732, 6.909, 7.266], [3.811, 8.362, 10.191], [0.962, 0.732, 5.386], [9.488, 0.751, 14.279], [7.457, 3.063, 12.035], [9.658, 9.731, 14.869], [9.45, 2.54, 5.634], [2.49, 1.681, 7.123], [4.022, 7.622, 17.702], [7.912, 9.303, 5.911], [4.812, 9.452, 10.734], [4.126, 0.46, 10.656], [9.066, 6.73, 6.625], [7.16, 8.148, 15.734], [4.341, 6.862, 6.921], [4.889, 5.607, 6.016], [10.208, 2.199, 14.326], [9.337, 5.275, 5.943], [9.734, 3.676, 9.15], [5.721, 1.552, 13.425], [0.046, 7.358, 6.955], [9.269, 7.454, 10.276], [9.261, 4.714, 10.327], [7.828, 9.237, 7.545], [9.476, 9.452, 21.775], [1.208, 7.734, 17.62], [1.411, 5.968, 19.398], [0.089, 0.703, 21.496], [6.808, 7.702, 22.866], [5.656, 2.452, 23.306], [4.217, 2.45, 21.786], [2.848, 9.444, 23.248], [6.69, 9.387, 19.255], [0.404, 5.953, 23.311], [0.873, 2.248, 15.473], [5.657, 5.956, 23.306], [7.614, 6.802, 14.953], [3.558, 2.191, 16.381], [6.809, 4.203, 22.871], [2.847, 5.947, 23.259], [9.089, 0.672, 17.728], [0.09, 4.201, 21.499], [9.474, 2.453, 21.778], [2.586, 7.724, 19.165], [2.811, 0.701, 21.3], [5.337, 4.2, 21.49], [2.848, 2.443, 23.264], [3.065, 3.759, 14.038], [9.475, 5.953, 21.774], [1.486, 2.513, 19.446], [0.405, 2.45, 23.315], [9.03, 3.36, 14.504], [9.142, 2.541, 19.656], [3.434, 10.379, 17.405], [9.069, 4.281, 17.587], [2.25, 0.602, 15.974], [-0.008, 6.083, 17.804], [3.982, 5.945, 19.629], [2.576, 0.626, 19.228], [5.338, 7.699, 21.48], [4.22, 5.949, 21.785], [2.814, 7.688, 21.3], [8.095, 2.456, 23.243], [7.844, 7.721, 19.179], [4.024, 2.263, 19.475], [1.268, 4.322, 17.448], [1.557, 7.698, 22.885], [1.555, 4.198, 22.891], [8.064, 4.202, 21.286], [0.285, 2.621, 12.841], [5.104, 5.957, 17.841], [8.064, 0.707, 21.286], [6.805, 0.703, 22.869], [6.417, 4.22, 17.218], [5.199, 2.526, 17.837], [8.096, 9.453, 23.236], [2.464, 4.258, 19.263], [9.212, 5.931, 19.588], [7.698, 0.707, 19.12], [2.812, 4.19, 21.307], [0.406, 9.45, 23.313], [4.221, 9.449, 21.777], [6.659, 2.57, 19.281], [1.557, 0.698, 22.887], [4.253, 5.442, 15.512], [0.092, 7.703, 21.491], [7.829, 4.23, 19.201], [5.657, 9.452, 23.299], [8.096, 5.956, 23.238], [6.643, 5.978, 19.188], [8.066, 7.7, 21.284], [9.182, 9.444, 19.653], [3.963, 9.457, 19.665], [5.335, 0.702, 21.484], [5.047, 10.266, 13.927], [-0.041, 9.455, 18.002], [9.825, 8.622, 13.742], [1.39, 9.432, 19.482], [2.721, 3.944, 16.063], [6.095, 0.762, 17.591], [3.194, 10.403, 14.385], [1.154, 0.727, 17.751], [-0.072, 2.479, 17.95], [9.212, 7.742, 17.734], [2.629, 7.18, 11.346], [8.421, 5.922, 12.384], [8.327, 9.297, 15.728], [5.614, 4.234, 13.496], [3.877, 4.294, 17.775], [9.739, 6.71, 13.907], [1.896, 4.064, 12.344], [5.149, 9.387, 17.904], [0.382, 5.324, 12.854], [8.062, 4.804, 15.793], [9.156, 3.924, 12.45], [6.27, 9.332, 9.979]]}, "run_times": ["melt and quench of 2 cells with the learned potential PET-MAD, 64 runs (164 atoms): 2,068 to 5,318 s each on 4 vCPUs (AMD EPYC, Intel Xeon).", "r²SCAN relaxation, 128 runs (164 atoms): 130 to 958 s each on 16 vCPUs (AMD EPYC, Intel Xeon).", "HSE06 single point, 4 runs (164 atoms): 495 to 709 s each on 16 vCPUs (AMD EPYC)."]}